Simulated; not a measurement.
{"formula": "La5In2Ge2", "space_group": "Cmce", "property": "altermagnetism and spin splitting", "method": {"name": "r²SCAN", "program": "dft", "known_error": "Its classing of a given order agreed with a second analysis for all 137 antiferromagnets in our tests, so it is as sure as the calculated order and structure."}, "caution": "The crystal's structure or ground state is in some doubt; see the notes after the results.", "values": {"is_altermagnet": false, "largest_spin_moment_within_a_sphere_μB": 0.11}, "structure": {"cell": {"a": 16.561, "b": 8.162, "c": 8.283}, "sites": [["La", "4a", 0, 0, 0], ["La", "16g", 0.1282, 0.1849, 0.3227], ["In", "8d", 0.2167, 0, 0], ["Ge", "8f", 0, 0.1176, 0.6219]], "relaxed_in": "r²SCAN", "starting_structure": "a calculated one from the Alexandria database"}, "ground_state": {"method": "r²SCAN", "program": "dft", "energy_above_hull_meV_per_atom": 90, "magnetic_order": "antiferromagnetic", "kind_of_order_is_decided_in_this_method": false}, "notes_on_the_results": {"notes": ["In the calculated order, spins are opposed in half of the La1–La1 pairs at 5.81 Å and in none at 8.16 Å. An element's sites are numbered as they come in the structure. The real crystal's pattern can be another.", "It isn't an altermagnet, since a translation takes one spin's atoms to the other's, which makes the two spins' bands the same at every k-point. None of the orders that were searched is one.", "The remaining notes are on the crystal's structure and ground state.", "The magnetic order is undecided, since the lowest states are too close to rank with confidence. DFT often gives a metal weak moments that the real one lacks, so this one's may not be real."]}}